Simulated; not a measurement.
{"series": "Exchange of hydroxide, oxide or water for C₂H₄O₃, to give Hf(IV) with 1 × glycolate, at a net charge of q", "what_changes": "the net charge q, by protons", "about": "These values are gathered from the members' own records, and the series may have further members that aren't given here. A pair of members is compared in the methods that have both. The methods disagree on it if two put it in opposite orders, each by more than any stated margin, and it's otherwise too close to tell if one is within that margin. Signs are counted likewise. A percentage is null where the mean size is within the margin. Agreement between methods doesn't show that they're right.", "quantities": [{"quantity": "log₁₀ K of exchange, with 12 outer waters", "methods_and_checks": ["Single points in def2-TZVPD and SMD water, with any CCSD(T) in a local approximation (DLPNO) and near its basis limit, on B3LYP-D4's structures and vibrations of the lowest forms that a learned potential proposed, at 25 °C. Any CCSD(T) has ωB97M-V's outer waters. All methods share their arrangements, which scatter by about 6 kJ/mol a solute, so small differences between members may be chance. We found too few measured constants of this sort to check it. As a rough guide, this is the check of our binding constants. Against 553 binding constants that were measured, or follow from measured constants, ωB97M-V's values with 12 outer waters were 2.5 powers of ten off on average (50% of their mean size), with a mean error of +1.8."], "members": [{"member": "q = +2", "note": "[Hf(OH)₂(H₂O)₆]²⁺ + C₂H₄O₃ ⇌ [Hf(C₂H₂O₃)(H₂O)₆]²⁺ + 2 H₂O.", "ωB97M-V": 7.8, "PBE0-D3(BJ)": 8.1, "r²SCAN-D4": 7.2, "CCSD(T)": 9.2}, {"member": "q = 0", "note": "[Hf(OH)₄(H₂O)₂] + C₂H₄O₃ ⇌ [Hf(C₂H₂O₃)(OH)₂(H₂O)₃] + H₂O.", "ωB97M-V": 8.6, "PBE0-D3(BJ)": 6.9, "r²SCAN-D4": 7.4, "CCSD(T)": 8.4}, {"member": "q = −2", "note": "[Hf(OH)₆]²⁻ + C₂H₄O₃ ⇌ [Hf(C₂H₂O₃)(OH)₄]²⁻ + 2 H₂O. Its record lists a doubt.", "ωB97M-V": 11.1, "PBE0-D3(BJ)": 11.6, "r²SCAN-D4": 10.3, "CCSD(T)": 11.6}], "agreement": {"margin": 0.5, "all methods": {"on_each_member's_sign": {"agree": 3, "disagree": 0}, "on_each_pair's_order": {"agree": 2, "disagree": 1}}, "PBE0-D3(BJ) against ωB97M-V": {"on_each_member's_sign": {"agree": 3, "disagree": 0}, "on_each_pair's_order": {"agree": 2, "disagree": 1}, "mean_difference": -0.3, "mean_absolute_difference_as_percent_of_the_mean_size": 9.1, "mean_absolute_difference_in_changes_between_members_as_percent_of_their_mean_size": 66.7}, "r²SCAN-D4 against ωB97M-V": {"on_each_member's_sign": {"agree": 3, "disagree": 0}, "on_each_pair's_order": {"agree": 2, "disagree": 0, "too_close_to_tell": 1}, "mean_difference": -0.867, "mean_absolute_difference_as_percent_of_the_mean_size": 9.5, "mean_absolute_difference_in_changes_between_members_as_percent_of_their_mean_size": 18.2}, "CCSD(T) against ωB97M-V": {"on_each_member's_sign": {"agree": 3, "disagree": 0}, "on_each_pair's_order": {"agree": 2, "disagree": 1}, "mean_difference": 0.567, "mean_absolute_difference_as_percent_of_the_mean_size": 7.6, "mean_absolute_difference_in_changes_between_members_as_percent_of_their_mean_size": 48.5}}}, {"quantity": "log₁₀ K of exchange, with no outer waters", "methods_and_checks": ["Single points in def2-TZVPD and SMD water, with any CCSD(T) in a local approximation (DLPNO) and near its basis limit, on B3LYP-D4's structures and vibrations of the lowest forms that a learned potential proposed, at 25 °C. Each species' form was chosen by ωB97M-V, allowing for outer waters, and so needn't be its lowest without them, or in another method. We found too few measured constants of this sort to check it. As a rough guide, this is the check of our binding constants. Against 553 binding constants that were measured, or follow from measured constants, ωB97M-V's values with no outer waters were 9.3 powers of ten off on average (185% of their mean size), with a mean error of +9.3."], "members": [{"member": "q = +2", "note": "[Hf(OH)₂(H₂O)₆]²⁺ + C₂H₄O₃ ⇌ [Hf(C₂H₂O₃)(H₂O)₆]²⁺ + 2 H₂O.", "ωB97M-V": 6.3, "PBE0-D3(BJ)": 6.7, "r²SCAN-D4": 5.9, "LC-ωPBE-D3(BJ)": 7.2, "CCSD(T)": 7.7}, {"member": "q = 0", "note": "[Hf(OH)₄(H₂O)₂] + C₂H₄O₃ ⇌ [Hf(C₂H₂O₃)(OH)₂(H₂O)₃] + H₂O.", "ωB97M-V": 5.7, "PBE0-D3(BJ)": 5.0, "r²SCAN-D4": 5.7, "LC-ωPBE-D3(BJ)": 5.3, "CCSD(T)": 5.5}, {"member": "q = −2", "note": "[Hf(OH)₆]²⁻ + C₂H₄O₃ ⇌ [Hf(C₂H₂O₃)(OH)₄]²⁻ + 2 H₂O. Its record lists a doubt.", "ωB97M-V": 14.4, "PBE0-D3(BJ)": 15.1, "r²SCAN-D4": 14.7, "LC-ωPBE-D3(BJ)": 15.0, "CCSD(T)": 14.9}], "agreement": {"margin": 0.5, "all methods": {"on_each_member's_sign": {"agree": 3, "disagree": 0}, "on_each_pair's_order": {"agree": 2, "disagree": 0, "too_close_to_tell": 1}}, "PBE0-D3(BJ) against ωB97M-V": {"on_each_member's_sign": {"agree": 3, "disagree": 0}, "on_each_pair's_order": {"agree": 3, "disagree": 0}, "mean_difference": 0.133, "mean_absolute_difference_as_percent_of_the_mean_size": 6.8, "mean_absolute_difference_in_changes_between_members_as_percent_of_their_mean_size": 16.1}, "r²SCAN-D4 against ωB97M-V": {"on_each_member's_sign": {"agree": 3, "disagree": 0}, "on_each_pair's_order": {"agree": 2, "disagree": 0, "too_close_to_tell": 1}, "mean_difference": -0.0333, "mean_absolute_difference_as_percent_of_the_mean_size": 2.7, "mean_absolute_difference_in_changes_between_members_as_percent_of_their_mean_size": 8.0}, "LC-ωPBE-D3(BJ) against ωB97M-V": {"on_each_member's_sign": {"agree": 3, "disagree": 0}, "on_each_pair's_order": {"agree": 3, "disagree": 0}, "mean_difference": 0.367, "mean_absolute_difference_as_percent_of_the_mean_size": 7.2, "mean_absolute_difference_in_changes_between_members_as_percent_of_their_mean_size": 14.9}, "CCSD(T) against ωB97M-V": {"on_each_member's_sign": {"agree": 3, "disagree": 0}, "on_each_pair's_order": {"agree": 3, "disagree": 0}, "mean_difference": 0.567, "mean_absolute_difference_as_percent_of_the_mean_size": 8.0, "mean_absolute_difference_in_changes_between_members_as_percent_of_their_mean_size": 18.4}}}, {"quantity": "the product's shortest bond from the centre to that ligand, in Å", "methods_and_checks": ["B3LYP-D4 in C-PCM water, with no outer waters. Each species' form was chosen by ωB97M-V, allowing for outer waters, and so needn't be its lowest without them, or in another method."], "members": [{"member": "q = +2", "note": "In [Hf(C₂H₂O₃)(H₂O)₆]²⁺.", "B3LYP-D4": 1.999}, {"member": "q = 0", "note": "In [Hf(C₂H₂O₃)(OH)₂(H₂O)₃].", "B3LYP-D4": 2.073}, {"member": "q = −2", "note": "In [Hf(C₂H₂O₃)(OH)₄]²⁻.", "B3LYP-D4": 2.085}]}]}